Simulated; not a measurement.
{"formula": "Sr2ScGaO5", "space_group": "Ima2", "property": "band gap", "method": {"name": "HSE06, without phonons or spin–orbit coupling, but for the values that name the coupling", "program": "dft"}, "notes": ["Coordinates of k are in the reciprocal axes of the conventional cell."], "structure": {"cell": {"a": 15.11, "b": 5.925, "c": 5.697}, "sites": [["Sr", "8c", 0.1116, 0.0205, 0], ["Sc", "4a", 0, 0, 0.4937], ["Ga", "4b", 0.25, 0.5722, 0.0237], ["O", "4b", 0.25, 0.6593, 0.3445], ["O", "8c", 0.012, 0.7465, 0.2458], ["O", "8c", 0.1441, 0.0663, 0.472]], "relaxed_in": "r²SCAN", "starting_structure": "a calculated one from the Materials Project"}, "values": {"band_gap_eV": 4.51, "gap_type": "direct", "valence_top_at": "Γ", "conduction_bottom_at": "Γ", "least_direct_gap_eV": 4.51, "band_gap_with_spin_orbit_eV": 4.51}, "ground_state": {"method": "r²SCAN", "program": "dft", "energy_above_hull_meV_per_atom": 0, "band_gap_eV": 3.44, "magnetic_order": "none"}, "notes_on_the_results": {"notes": ["The valence bands are as high at the zone-boundary point k = (1, 0, 0), to within 0.01 eV.", "Spin–orbit coupling doesn't change the gap in r²SCAN on this structure, and so is taken not to change HSE06's."], "on_the_method": {"known_error": "In our tests on crystals other than halides to which it gave 4 to 6 eV, HSE06 missed 14 measured band gaps by 0.4 eV on average, nearly always too narrow, and 28 edges of absorption by as much, either way."}}, "run_times": {"this_property": ["HSE06 single point (18 atoms, 32 k-points): 29 s on 16 vCPUs (AMD EPYC).", "r²SCAN+SOC single point with band energies (18 atoms, 32 k-points, with a search for the band edges): 5.3 min on 16 vCPUs (AMD EPYC).", "Together these used 93 vCPU-minutes.", "Of these, the runs added for a study of the band edges with spin–orbit coupling used 86 vCPU-minutes."]}}